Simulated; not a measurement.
{"material": "amorphous Ho₀.₉Ge₀.₁O₁.₅₅ on monolayer WSe₂", "family": "amorphous insulators on monolayer channels", "design": {"channel": "WSe2", "host": "Ho", "guest": "Ge", "share": 0.1, "nitrogen": 0}, "what": "one periodic stack of amorphous Ho₀.₉Ge₀.₁O₁.₅₅ and monolayer WSe₂, with two interfaces", "formula": "Ho42W12Ge5H8O77Se24", "method": "A stack is periodic, with one perfect trigonal prismatic sheet of 12 formula units between the two faces of a film of the insulator. The film was melted and quenched alone by the learned potential PET-MAD, with every mass set to 25 u, and four hydrogens on each face, which extra anions balance (two H₂O in an oxide). Restraints kept it within 21 Å, the anions apart, and each hydrogen on an anion near its face. That potential, with D3's dispersion, laid the sheet on the film and set the stack's height. Then r²SCAN+rVV10 relaxed its atoms for up to about eight steps at Γ, and r²SCAN at one other k-point lined up the sheet and the film's middle by the potentials at their atoms. The insulator's edges are medians over 6 cells of the glass alone, which PET-MAD quenched and r²SCAN relaxed. They are from PBE0 with 1/ε∞ of exact exchange, in one snapshot of PET-MAD's zero-point and 300 K vibrations. The sheet is cut from the 2H crystal, as r²SCAN+rVV10 relaxes that. Its edges are the free sheet's in HSE06, each moved as spin–orbit coupling moves r²SCAN's. The code is our DFT code, but for the crystal, the spin–orbit shifts and the glass's ε∞, which are VASP's.", "check_against_measurements": {"summary": "This method failed its check, against 20 barriers for holes by photoemission on MoS₂ and WS₂ of one or more layers. A change of insulator was 1.31 eV off (root mean square), where 0.5 was allowed and predicting no change gives 1.28. The values were 1.0 eV off, and the worst, one each of TiO₂ and ZnO, 2.5 eV. Three changes of channel on silica were 0.95 eV off, against 0.57. Six conduction edges by internal photoemission were from 0.4 eV too low to 1.4 eV too high. These figures are from before hydrogen was tethered to the anions in the melt. The channel's gap, which the barrier for electrons subtracts, is unchecked, as are the density, the permittivity and the bonds.", "properties": {}}, "known_limit": "Where our DFT code holds a lanthanide's 4f shell in the core, it uses pslibrary's PAW files with an added f projector. That projector was set by agreement with VASP, so a repeat in VASP isn't wholly independent.", "caveats": ["The barriers rest on the dipoles of the film's faces, which the potential and the assumed amount of hydrogen set, and the standard errors leave that out. The potential feels no long-range field, and nothing keeps a film unpolarised. So a stack's barriers are for the film's middle, between faces whose own can differ by 2 eV. An insulator that is grown on a sheet may meet it quite differently, and its screening of the sheet's gap isn't included.", "A stack has a gap if r²SCAN gives it over 0.3 eV at its one k-point. The others are averaged in, and the mean is unsound if they are the majority.", "The learned potential treated Ho as Y. DFT has Ho with its 4f shell in the core, so the edges leave out any 4f levels.", "By our own rule, a cell is partly crystallised if its cations' strongest Bragg peak is over half a perfect crystal's. Glassy ones have 0.15 to 0.4 of it, and some lie between.", "The hybrid's gaps of these glasses can miss those of real films by about 2 eV either way. Silica's is 9.9 eV against a measured 8.9 (Afanas'ev and Stesmans, 2000).", "The quick quench leaves defects in some films, such as molecules of water, or silicon with under four anions."], "this_stack": {"electron_barrier_ev": 2.806, "hole_barrier_ev": 1.004, "r2scan_gap_at_one_k_point_ev": 1.533}, "mean_of_all_stacks": {"electron_barrier_ev": 2.484, "hole_barrier_ev": 1.325, "percent_with_a_gap": 100.0}, "partly_crystallised": false, "strongest_bragg_peak_of_the_cations": 0.391, "closest_pair_across_without_hydrogen": {"atoms": "Se–O", "angstrom": 2.92}, "hydrogens_on_no_anion": 0, "quench_ps": 14.4, "structure_from_learned_potential": {"lattice_angstrom": [[11.424, 0.0, 0.0], [-5.712, 9.894, 0.0], [0.0, 0.0, 26.617]], "sites_fractional": [["W", 0.1861, 0.6715, 0.0682], ["Se", 0.8506, 0.3362, 0.0059], ["Se", 0.8504, 0.3381, 0.1315], ["W", 0.3498, 0.0032, 0.0683], ["Se", 0.0182, 0.6699, 0.0056], ["Se", 0.0187, 0.6709, 0.1293], ["W", 0.1832, 0.1705, 0.0681], ["Se", 0.8506, 0.8378, 0.005], ["Se", 0.8504, 0.8393, 0.1288], ["W", 0.3516, 0.5037, 0.0685], ["Se", 0.0173, 0.1713, 0.0054], ["Se", 0.0164, 0.1691, 0.1309], ["W", 0.5174, 0.8377, 0.0682], ["Se", 0.1829, 0.5016, 0.0075], ["Se", 0.1845, 0.5037, 0.1307], ["W", 0.5159, 0.3366, 0.0682], ["Se", 0.1846, 0.0045, 0.0052], ["Se", 0.1829, 0.0037, 0.1304], ["W", 0.6833, 0.6713, 0.0674], ["Se", 0.3501, 0.337, 0.0058], ["Se", 0.3501, 0.3364, 0.1309], ["W", 0.8501, 0.0054, 0.0675], ["Se", 0.5161, 0.6704, 0.0055], ["Se", 0.5183, 0.6711, 0.1306], ["W", 0.685, 0.1703, 0.069], ["Se", 0.3508, 0.8373, 0.0054], ["Se", 0.3516, 0.8383, 0.1307], ["W", 0.8506, 0.5026, 0.0679], ["Se", 0.5183, 0.1697, 0.0072], ["Se", 0.5163, 0.1706, 0.1309], ["W", 0.0178, 0.8384, 0.0675], ["Se", 0.6834, 0.5029, 0.0054], ["Se", 0.6827, 0.5036, 0.1292], ["W", 0.0154, 0.3352, 0.069], ["Se", 0.6831, 0.0045, 0.0054], ["Se", 0.6841, 0.0031, 0.1312], ["Ho", 0.0661, 0.0215, 0.6409], ["O", 0.8308, 0.5882, 0.3113], ["O", 0.8696, 0.6964, 0.2163], ["O", 0.1507, 0.3402, 0.3832], ["O", 0.8748, 0.3611, 0.437], ["O", 0.5305, 0.3278, 0.2887], ["O", 0.8661, 0.6052, 0.6126], ["Ge", 0.8552, 0.7638, 0.4179], ["Ho", 0.5679, 0.096, 0.7606], ["O", 0.4769, 0.5105, 0.8821], ["Ho", 0.6704, 0.4091, 0.4689], ["Ho", 0.8581, 0.7412, 0.5562], ["Ho", 0.3473, 0.1003, 0.4482], ["O", 0.0761, 0.857, 0.592], ["O", 0.6007, 0.5672, 0.6919], ["O", 0.8899, 0.5591, 0.7147], ["O", 0.1928, 0.8733, 0.8564], ["O", 0.5135, 0.488, 0.4846], ["O", 0.6912, 0.3856, 0.3837], ["Ho", 0.0696, 0.3824, 0.4564], ["Ho", 0.2879, 0.648, 0.555], ["O", 0.5298, 0.8144, 0.2779], ["O", 0.014, 0.4794, 0.3043], ["Ho", 0.7061, 0.4682, 0.6625], ["Ho", 0.9625, 0.4336, 0.7583], ["O", 0.6837, 0.841, 0.6581], ["Ho", 0.3185, 0.1387, 0.7199], ["O", 0.9052, 0.9631, 0.578], ["Ho", 0.2551, 0.0754, 0.8465], ["O", 0.6624, 0.7041, 0.3093], ["Ho", 0.1542, 0.3615, 0.6332], ["O", 0.3904, 0.6698, 0.4735], ["Ho", 0.6839, 0.9251, 0.5753], ["O", 0.1667, 0.6666, 0.7403], ["O", 0.1571, 0.0812, 0.7781], ["O", 0.2095, 0.5785, 0.8921], ["O", 0.9633, 0.2789, 0.5961], ["O", 0.9163, 0.0265, 0.2863], ["Ho", 0.9047, 0.4893, 0.3705], ["Ho", 0.4288, 0.8475, 0.4263], ["O", 0.9648, 0.5847, 0.8154], ["O", 0.7642, 0.3336, 0.6291], ["O", 0.3739, 0.0307, 0.5877], ["Ho", 0.8716, 0.7969, 0.288], ["O", 0.2475, 0.8683, 0.4301], ["O", 0.0925, 0.5203, 0.515], ["Ho", 0.2011, 0.5272, 0.3409], ["Ho", 0.0548, 0.7117, 0.6618], ["Ho", 0.2642, 0.443, 0.8473], ["O", 0.1605, 0.0744, 0.4072], ["O", 0.6748, 0.5338, 0.7946], ["Ho", 0.0012, 0.1177, 0.3856], ["O", 0.4211, 0.5447, 0.351], ["Ge", 0.3346, 0.7013, 0.7394], ["O", 0.811, 0.126, 0.3748], ["O", 0.6497, 0.7126, 0.5595], ["O", 0.6358, 0.9316, 0.4945], ["Ho", 0.3552, 0.4009, 0.4232], ["O", 0.1163, 0.5646, 0.4066], ["O", 0.0802, 0.8128, 0.2895], ["Ho", 0.5236, 0.3723, 0.837], ["O", 0.5424, 0.3796, 0.6037], ["O", 0.9263, 0.8218, 0.6919], ["O", 0.4407, 0.1666, 0.7935], ["O", 0.2175, 0.9475, 0.6784], ["O", 0.4402, 0.2866, 0.399], ["O", 0.967, 0.7015, 0.4065], ["O", 0.2105, 0.2358, 0.8817], ["Ho", 0.8241, 0.2003, 0.662], ["O", 0.7433, 0.8007, 0.7632], ["O", 0.9081, 0.0511, 0.6986], ["O", 0.871, 0.588, 0.5065], ["O", 0.9143, 0.884, 0.3682], ["O", 0.5324, 0.0783, 0.4233], ["O", 0.3414, 0.0066, 0.336], ["O", 0.1768, 0.1951, 0.5865], ["Ho", 0.0523, 0.1022, 0.5189], ["O", 0.2206, 0.3097, 0.4874], ["Ho", 0.7113, 0.0004, 0.3141], ["O", 0.3594, 0.6565, 0.8009], ["O", 0.0827, 0.3626, 0.8024], ["Ho", 0.3791, 0.8841, 0.2843], ["Ho", 0.518, 0.6358, 0.6327], ["Ho", 0.9197, 0.4507, 0.5696], ["O", 0.7744, 0.2335, 0.7456], ["Ho", 0.8714, 0.6804, 0.7728], ["Ge", 0.225, 0.9326, 0.5555], ["Ho", 0.742, 0.1413, 0.454], ["O", 0.9466, 0.154, 0.4623], ["O", 0.3843, 0.6107, 0.7008], ["Ho", 0.5374, 0.1846, 0.3481], ["Ge", 0.5183, 0.719, 0.3327], ["O", 0.6896, 0.6293, 0.4141], ["Ho", 0.0717, 0.2055, 0.751], ["O", 0.7352, 0.2869, 0.5209], ["O", 0.1887, 0.0169, 0.5092], ["O", 0.2262, 0.6893, 0.2428], ["Ho", 0.4322, 0.9411, 0.6501], ["O", 0.5071, 0.1388, 0.6926], ["Ho", 0.0833, 0.6783, 0.4691], ["Ho", 0.3831, 0.3494, 0.5479], ["O", 0.4775, 0.2392, 0.5077], ["Ho", 0.5338, 0.6009, 0.7615], ["Ho", 0.0016, 0.6214, 0.254], ["Ho", 0.1412, 0.8996, 0.3667], ["Ho", 0.5811, 0.2145, 0.5782], ["O", 0.2374, 0.8015, 0.5283], ["Ge", 0.8035, 0.8711, 0.7037], ["O", 0.355, 0.7442, 0.3481], ["O", 0.4579, 0.7895, 0.6034], ["Ho", 0.6199, 0.5035, 0.339], ["O", 0.4459, 0.8785, 0.7313], ["O", 0.1241, 0.5938, 0.6173], ["O", 0.3824, 0.3981, 0.7913], ["O", 0.6021, 0.8404, 0.3813], ["O", 0.1975, 0.2208, 0.6865], ["Ho", 0.6003, 0.7119, 0.4777], ["Ho", 0.1729, 0.6936, 0.8336], ["O", 0.5828, 0.0731, 0.2915], ["O", 0.4548, 0.2018, 0.8918], ["O", 0.0283, 0.3397, 0.6992], ["O", 0.3369, 0.4965, 0.5886], ["O", 0.8605, 0.8358, 0.4764], ["O", 0.6369, 0.0619, 0.6171], ["H", 0.9624, 0.0862, 0.2586], ["H", 0.7831, 0.6326, 0.2023], ["H", 0.5271, 0.3037, 0.2541], ["H", 0.2603, 0.6564, 0.2165], ["H", 0.1755, 0.5618, 0.926], ["H", 0.2365, 0.248, 0.9166], ["H", 0.4658, 0.1996, 0.9276], ["H", 0.5157, 0.5641, 0.9118]]}, "structure_after_r2scan": {"lattice_angstrom": [[11.424, 0.0, 0.0], [-5.712, 9.894, 0.0], [0.0, 0.0, 26.617]], "sites_fractional": [["W", 0.2252, 0.6848, 0.0678], ["Se", 0.892, 0.3506, 0.0048], ["Se", 0.891, 0.3511, 0.1306], ["W", 0.3909, 0.0167, 0.0675], ["Se", 0.0584, 0.6842, 0.0047], ["Se", 0.0572, 0.6838, 0.1299], ["W", 0.2243, 0.184, 0.0676], ["Se", 0.8917, 0.8514, 0.0039], ["Se", 0.8911, 0.8529, 0.1295], ["W", 0.3921, 0.5174, 0.0678], ["Se", 0.0585, 0.1854, 0.0046], ["Se", 0.0571, 0.1831, 0.1304], ["W", 0.5578, 0.8511, 0.0673], ["Se", 0.2252, 0.5172, 0.0057], ["Se", 0.2255, 0.5179, 0.1306], ["W", 0.5564, 0.3494, 0.067], ["Se", 0.2244, 0.0175, 0.0046], ["Se", 0.224, 0.0168, 0.1303], ["W", 0.7252, 0.6852, 0.067], ["Se", 0.3901, 0.3505, 0.0046], ["Se", 0.3913, 0.3502, 0.1304], ["W", 0.8913, 0.018, 0.0668], ["Se", 0.5575, 0.6841, 0.0047], ["Se", 0.5592, 0.685, 0.1303], ["W", 0.725, 0.1843, 0.0677], ["Se", 0.3908, 0.8504, 0.0045], ["Se", 0.3924, 0.8516, 0.1304], ["W", 0.8912, 0.5171, 0.0672], ["Se", 0.5581, 0.1829, 0.005], ["Se", 0.5575, 0.1838, 0.1302], ["W", 0.0571, 0.8509, 0.0673], ["Se", 0.7241, 0.5169, 0.0043], ["Se", 0.7226, 0.5159, 0.1288], ["W", 0.0578, 0.3507, 0.068], ["Se", 0.724, 0.0178, 0.0044], ["Se", 0.725, 0.0173, 0.1302], ["Ho", 0.0488, 0.013, 0.64], ["O", 0.8248, 0.5856, 0.3148], ["O", 0.8719, 0.698, 0.2196], ["O", 0.1315, 0.3329, 0.3859], ["O", 0.8728, 0.3507, 0.4357], ["O", 0.533, 0.3244, 0.2944], ["O", 0.8527, 0.6014, 0.6113], ["Ge", 0.8553, 0.7647, 0.4225], ["Ho", 0.5547, 0.0972, 0.7565], ["O", 0.4539, 0.502, 0.8806], ["Ho", 0.6495, 0.4057, 0.4686], ["Ho", 0.8448, 0.7374, 0.5558], ["Ho", 0.3478, 0.0964, 0.4499], ["O", 0.0621, 0.8537, 0.5905], ["O", 0.5917, 0.5655, 0.6903], ["O", 0.8756, 0.5535, 0.7117], ["O", 0.1861, 0.872, 0.852], ["O", 0.4864, 0.4744, 0.4806], ["O", 0.6927, 0.3853, 0.3869], ["Ho", 0.0618, 0.3796, 0.4612], ["Ho", 0.2725, 0.6425, 0.5574], ["O", 0.5076, 0.792, 0.2839], ["O", 0.02, 0.4911, 0.309], ["Ho", 0.6942, 0.4652, 0.6602], ["Ho", 0.9499, 0.4291, 0.7535], ["O", 0.6693, 0.8336, 0.6556], ["Ho", 0.3007, 0.13, 0.7169], ["O", 0.8892, 0.9568, 0.5781], ["Ho", 0.2455, 0.0725, 0.8423], ["O", 0.6561, 0.6989, 0.3161], ["Ho", 0.1391, 0.3473, 0.6303], ["O", 0.373, 0.6674, 0.4785], ["Ho", 0.6694, 0.9164, 0.5734], ["O", 0.1557, 0.6648, 0.737], ["O", 0.1456, 0.0806, 0.7759], ["O", 0.1835, 0.5685, 0.8875], ["O", 0.9504, 0.2784, 0.5935], ["O", 0.8924, 0.0086, 0.2858], ["Ho", 0.9049, 0.4936, 0.3752], ["Ho", 0.422, 0.8454, 0.4322], ["O", 0.9524, 0.5832, 0.8105], ["O", 0.7505, 0.3295, 0.6273], ["O", 0.3632, 0.031, 0.5886], ["Ho", 0.8647, 0.791, 0.2943], ["O", 0.241, 0.8697, 0.4322], ["O", 0.0788, 0.5197, 0.517], ["Ho", 0.1957, 0.5258, 0.3493], ["Ho", 0.0409, 0.7105, 0.6608], ["Ho", 0.2478, 0.4415, 0.8418], ["O", 0.1698, 0.1005, 0.4082], ["O", 0.656, 0.529, 0.7936], ["Ho", 0.9834, 0.1144, 0.3901], ["O", 0.4088, 0.5288, 0.3569], ["Ge", 0.3245, 0.7016, 0.7366], ["O", 0.7902, 0.1086, 0.3778], ["O", 0.6355, 0.7048, 0.5565], ["O", 0.6196, 0.9234, 0.4936], ["Ho", 0.3223, 0.3572, 0.4208], ["O", 0.1105, 0.5637, 0.4126], ["O", 0.0749, 0.8162, 0.2968], ["Ho", 0.4998, 0.368, 0.8329], ["O", 0.5325, 0.381, 0.6012], ["O", 0.9106, 0.8149, 0.69], ["O", 0.4262, 0.1652, 0.7899], ["O", 0.198, 0.9415, 0.6769], ["O", 0.4507, 0.2825, 0.4025], ["O", 0.9681, 0.7058, 0.4075], ["O", 0.2087, 0.2394, 0.8763], ["Ho", 0.8125, 0.198, 0.6584], ["O", 0.7282, 0.7947, 0.7613], ["O", 0.8935, 0.0454, 0.6968], ["O", 0.8614, 0.5878, 0.5057], ["O", 0.9111, 0.887, 0.3726], ["O", 0.5268, 0.0746, 0.4265], ["O", 0.3397, 0.0126, 0.3416], ["O", 0.1612, 0.1857, 0.5856], ["Ho", 0.0382, 0.0874, 0.5182], ["O", 0.2028, 0.2981, 0.489], ["Ho", 0.6958, 0.976, 0.3191], ["O", 0.3445, 0.6531, 0.7984], ["O", 0.0663, 0.3564, 0.7985], ["Ho", 0.3695, 0.878, 0.293], ["Ho", 0.5066, 0.629, 0.6303], ["Ho", 0.9051, 0.4522, 0.5687], ["O", 0.7605, 0.234, 0.7406], ["Ho", 0.8506, 0.6695, 0.769], ["Ge", 0.2148, 0.9311, 0.5562], ["Ho", 0.7336, 0.1403, 0.4571], ["O", 0.9337, 0.1478, 0.4648], ["O", 0.3787, 0.6141, 0.6985], ["Ho", 0.5433, 0.1805, 0.352], ["Ge", 0.506, 0.703, 0.339], ["O", 0.6911, 0.6273, 0.4201], ["Ho", 0.0567, 0.2, 0.7477], ["O", 0.7218, 0.2885, 0.5193], ["O", 0.1836, 0.0154, 0.5084], ["O", 0.2222, 0.7171, 0.2389], ["Ho", 0.4241, 0.937, 0.6471], ["O", 0.4909, 0.1342, 0.6893], ["Ho", 0.0782, 0.6806, 0.4719], ["Ho", 0.3661, 0.3426, 0.5466], ["O", 0.4644, 0.2359, 0.5089], ["Ho", 0.5209, 0.5998, 0.7581], ["Ho", 0.003, 0.6303, 0.2604], ["Ho", 0.1396, 0.9121, 0.3713], ["Ho", 0.5693, 0.2138, 0.5777], ["O", 0.2341, 0.803, 0.5296], ["Ge", 0.7883, 0.865, 0.7017], ["O", 0.3441, 0.7407, 0.3554], ["O", 0.4483, 0.7846, 0.6025], ["Ho", 0.6157, 0.4973, 0.3452], ["O", 0.4347, 0.8796, 0.7291], ["O", 0.111, 0.5984, 0.6165], ["O", 0.3661, 0.399, 0.7864], ["O", 0.5863, 0.8196, 0.3892], ["O", 0.1802, 0.2113, 0.684], ["Ho", 0.5744, 0.6959, 0.4763], ["Ho", 0.1585, 0.6905, 0.8281], ["O", 0.574, 0.0556, 0.2966], ["O", 0.4411, 0.2021, 0.8896], ["O", 0.0157, 0.3338, 0.696], ["O", 0.3215, 0.489, 0.5884], ["O", 0.8774, 0.8487, 0.4794], ["O", 0.6248, 0.0576, 0.6144], ["H", 0.9405, 0.07, 0.2587], ["H", 0.7806, 0.629, 0.2118], ["H", 0.5134, 0.2981, 0.2599], ["H", 0.2617, 0.6717, 0.2213], ["H", 0.1247, 0.5355, 0.9161], ["H", 0.2533, 0.2627, 0.9085], ["H", 0.4541, 0.1999, 0.9251], ["H", 0.5038, 0.5699, 0.9054]]}, "definitions": "The barrier for holes is the channel's valence edge less the insulator's, and that for electrons is the insulator's conduction edge less the channel's. By our own rule, the glass's valence edge passes over one filled level for every 20 anions, which in oxides usually puts it 0.2 to 0.7 eV under the highest, and with nitrogen can put it further. Its conduction edge passes over up to as many empty levels that are spread over fewer than ten atoms.", "run_times": ["r²SCAN and HSE06 on the channel in our DFT code, 2 runs (3 to 12 atoms): 24 to 45 s each on 16 vCPUs (AMD EPYC, Intel Xeon).", "melt, quench and vibrations of the glass with PET-MAD, 6 runs (102 atoms): 1,863 to 2,447 s each on 4 vCPUs (AMD EPYC).", "r²SCAN relaxation of the glass in our DFT code, 6 runs (102 atoms): 233 to 535 s each on 16 vCPUs (AMD EPYC, Intel Xeon).", "levels of the glass in our DFT code, once with HSE06 and twice with dielectric-dependent PBE0, 6 runs (102 atoms): 219 to 376 s each on 16 vCPUs (AMD EPYC).", "melt and quench of the film with PET-MAD, 16 runs (132 atoms): 800 to 4,768 s each on 4 vCPUs (AMD EPYC, Intel Xeon).", "relaxation of the sheet on the film with PET-MAD and D3, 16 runs (168 atoms): 391 to 791 s each on 4 vCPUs (AMD EPYC).", "r²SCAN+rVV10 relaxation of the stack in our DFT code, 16 runs (168 atoms): 92 to 549 s each on 16 vCPUs (AMD EPYC, Intel Xeon)."]}